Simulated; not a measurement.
{"formula": "C14H10O2N4", "space_group": "P-1", "property": "band gap", "method": {"name": "HSE06, without phonons or spin–orbit coupling, but for the values that name the coupling", "program": "dft", "known_error": ""}, "notes": ["Coordinates of k are in the reciprocal axes of the conventional cell."], "values": {"band_gap_eV": 3.98, "gap_type": "indirect", "valence_top_at": "zone-boundary point k = (0, 0, 0.5)", "conduction_bottom_at": "zone-boundary point k = (0.5, 0, 0)", "least_direct_gap_eV": 4.12, "least_direct_gap_at": "zone-boundary point k = (0.5, 0, 0)", "band_gap_with_spin_orbit_eV": 3.98}, "structure": {"cell": {"a": 5.83, "b": 6.36, "c": 8.048, "alpha": 72.55, "beta": 88.55, "gamma": 81.89}, "sites": [["C", "2i", 0.0614, 0.2765, 0.0959], ["C", "2i", 0.136, 0.6593, 0.0102], ["C", "2i", 0.1946, 0.4373, 0.1044], ["C", "2i", 0.1916, 0.2416, 0.6277], ["C", "2i", 0.3897, 0.309, 0.377], ["C", "2i", 0.398, 0.1864, 0.7218], ["C", "2i", 0.3987, 0.7484, 0.5298], ["H", "2i", 0.0249, 0.2395, 0.6907], ["H", "2i", 0.1127, 0.1048, 0.1729], ["H", "2i", 0.2455, 0.7792, 0.02], ["H", "2i", 0.2342, 0.7406, 0.5964], ["H", "2i", 0.3994, 0.1408, 0.863], ["O", "2i", 0.401, 0.3768, 0.2012], ["N", "2i", 0.1874, 0.3031, 0.4534], ["N", "2i", 0.3968, 0.809, 0.3574]], "relaxed_in": "r²SCAN+rVV10", "starting_structure": "a measured one from the Crystallography Open Database"}, "ground_state": {"method": "r²SCAN+rVV10", "program": "dft", "energy_above_hull_meV_per_atom": 297, "band_gap_eV": 3.05, "magnetic_order": "none"}, "notes_on_the_results": {"notes": ["Spin–orbit coupling doesn't change the gap in r²SCAN on this structure, and so is taken not to change HSE06's.", "The remaining notes are on the crystal's structure and ground state.", "Its volume ends 7% smaller than in the measured structure from which it began. The calculation leaves out thermal and zero-point expansion."]}, "run_times": {"this_property": ["HSE06 single point with band energies (30 atoms, 24 k-points, bands at 4 k-points): 15 s on 16 vCPUs (AMD EPYC).", "r²SCAN single point, 2 runs (30 atoms): 5 s (45 k-points) and 10 s (144 k-points) on 16 vCPUs (AMD EPYC).", "r²SCAN single point with band energies, 2 runs (30 atoms, 45 k-points): 6 s (bands at 22 k-points) and 10 s (bands at 144 k-points) on 16 vCPUs (AMD EPYC).", "r²SCAN+SOC single point with band energies (30 atoms, 45 k-points, with a search for the band edges over many further k-points): 14 s on 16 vCPUs (AMD EPYC).", "Together these used 16 vCPU-minutes.", "Of these, the runs added for a study of the band edges with spin–orbit coupling (methods run: r²SCAN, r²SCAN+SOC) used 12 vCPU-minutes.", "A calculation may also rest on runs that weren't added for it."]}}